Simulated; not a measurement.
{"formula": "Be4B", "space_group": "P4/nmm", "property": "the elastic constants, and the bulk, shear and Young's moduli", "method": {"name": "small strains, starting from the crystal as relaxed in r²SCAN+D4", "program": "our DFT code", "run_in": "r²SCAN+D4", "as_run": ["Our DFT code strained the relaxed crystal, in r²SCAN+D4."], "in_general": "The cell is strained slightly along each independent direction, its atoms are relaxed, and the elastic constants are read from the stresses, in the ground state's own method and magnetic order. The moduli are Hill's means for a dense polycrystal at 0 K. They say how a perfect crystal gives at first, and nothing of when it yields or breaks. Our DFT code, VASP or ABINIT gives the forces and stresses, and our own scripts fit the constants to them. Outside our DFT code they also relax the atoms, and they correct VASP's stress for its cutoff."}, "notes": ["Our DFT code strained the relaxed crystal, in r²SCAN+D4."], "structure": {"origin_choice": 2, "cell": {"a": 3.34, "c": 6.98}, "sites": [["Be", "2a", 0.75, 0.25, 0], ["Be", "2c", 0.25, 0.25, 0.4809], ["Be", "4f", 0.75, 0.25, 0.3052], ["B", "2c", 0.25, 0.25, 0.1693]], "relaxed_in": "r²SCAN+D4", "starting_structure": "a measured one from the Crystallography Open Database"}, "values": {"bulk_modulus_in_GPa": 142, "shear_modulus_in_GPa": 163, "Young's_modulus_in_GPa": 354}, "notes_on_the_results": {"notes": ["Elastic constants in GPa (atoms relaxed under strains of about 2%, x along a and y in the plane of a and b): C₁₁ = 391, C₁₂ = −17.7, C₁₃ = 50.5, C₃₃ = 331, C₄₄ = 185, C₆₆ = 118.", "A polycrystal, by Hill's mean: bulk modulus 142 GPa, shear modulus 163 GPa, Young's modulus 354 GPa, Poisson's ratio 0.09.", "A scan of these strained cells with the program dftd4 found no sharp step in D4."]}, "run_times": {"this_calculation": ["Our DFT code, r²SCAN+D4 relaxation in a fixed cell for the elastic constants, 5 runs (10 atoms, 4,000 k-points): from 18 s (2 steps) to 59 s (4 steps) on 16 vCPUs, summing to 2.4 min.", "dftd4, D4 dispersion coefficients under strain (10 atoms): 2 s on 4 vCPUs (AMD EPYC).", "Together these used 39 vCPU-minutes."]}}